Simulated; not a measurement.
{"formula": "RaSr3Br8", "space_group": "I4/mmm", "property": "relaxed structure and formation energy", "method": {"name": "r²SCAN+rVV10", "program": "dft", "known_error": "On compounds with a large volume per atom in our tests, it missed measured formation enthalpies by 0.06 eV per atom and volumes by 1.7% on average."}, "notes": ["A learned potential took the relaxation's first steps, and DFT finished it. No distortion of lower symmetry was looked for, except any that an order of spins or orbitals brings, so the crystal may be unstable against one.", "The values with spin–orbit coupling rest on a further run, with no atom moved. All the others leave it out.", "The hull is built from a list of measured and predicted phases of these elements, in the same method. Most of those were relaxed by a learned potential and then loosely by DFT, which in a few left the potential's cell as it was.", "A label such as Sr1 counts that element's sites, in the structure's order.", "The formation energy is relative to bcc Ra, fcc Sr (ferromagnetic in r²SCAN+rVV10, unlike the real metal; the moments lower that metal by about 8 meV per Sr atom) and solid Br₂.", "Our list of phases has no other structure of this formula, so none was compared.", "Nearly all the compounds of Ra from which the hull is built are copies of like elements' compounds, so a missing competing phase is likelier than usual.", "Radium has no stable isotope, so this crystal is radioactive.", "The gap of a halide in r²SCAN+rVV10 is typically 25 to 35% too narrow, by our tests."], "structure": {"cell": {"a": 7.485, "c": 14.949}, "sites": [["Ra", "2a", 0, 0, 0], ["Sr", "2b", 0, 0, 0.5], ["Sr", "4d", 0, 0.5, 0.25], ["Br", "16m", 0.2424, 0.2424, 0.3714]], "relaxed_in": "r²SCAN+rVV10", "before_relaxation": {"source": "a guess, made by putting other elements into another crystal's structure, with its cell estimated from like compounds, by learned potentials and a fit to DFT's volumes", "space_group": "I4/mmm", "cell": {"a": 7.51, "c": 15.01}, "sites": [["Ra", "2a", 0, 0, 0], ["Sr", "2b", 0, 0, 0.5], ["Sr", "4d", 0, 0.5, 0.25], ["Br", "16m", 0.2399, 0.2399, 0.3702]]}}, "values": {"formation_energy_eV_per_atom": -2.415, "energy_above_hull_meV_per_atom": 33, "cohesive_energy_eV_per_atom": 4.03, "band_gap_eV": 4.69, "gap_is_direct": true, "least_direct_gap_eV": 4.69, "density_g_per_cm3": 4.47, "volume_Å3_per_atom": 34.89, "magnetic_order": "none", "formation_energy_with_spin_orbit_eV_per_atom": -2.41, "band_gap_with_spin_orbit_eV": 4.67, "least_direct_gap_with_spin_orbit_eV": 4.67, "dimensions_of_bonding": 3, "is_polar": false, "nearest_neighbours_Å": {"Sr–Br": 3.21, "Ra–Br": 3.34}, "neighbours": {"Ra": "8 Br at 3.34 Å [RaBr₈ cube]", "Sr1": "8 Br at 3.21 Å [SrBr₈ cube]", "Sr2": "8 Br at 3.21 Å [SrBr₈ cube]", "Br": "3 Sr at 3.21 Å and 1 Ra at 3.34 Å"}, "lowest_mixture_of_other_formulas": [{"formula": "SrBr2", "space_group": "P4/n", "share_of_atoms": 0.625, "formation_energy_eV_per_atom": -2.424, "structure_is_from": "the Materials Project"}, {"formula": "Ra2SrBr6", "space_group": "P-62m", "share_of_atoms": 0.375, "formation_energy_eV_per_atom": -2.486, "structure_is_by_analogy": true}], "energy_above_that_mixture_meV_per_atom": 33}, "notes_on_the_results": {"notes": ["Through its 8 Br, Ra shares edges with 12 Sr. Through its 8 Br, each Sr shares edges with 4 Ra and 8 Sr.", "The relaxed crystal is itself among the listed phases, one built by analogy with a form of BaSr₃Br₈.", "No moments survive from a start with parallel spins.", "The band gap is direct, at Γ."]}, "run_times": {"relaxation_and_ground_state": ["The learned potential PET-MAD, first guess at the structure, which DFT may not use (12 atoms): 18 s on 4 vCPUs (AMD EPYC).", "r²SCAN+rVV10 single point, 3 runs (12 atoms): from 18 s (16 k-points) to 34 s (3×3×3 k-mesh, spin-polarised) on 4 vCPUs (AMD EPYC), summing to 73 s.", "r²SCAN+rVV10 relaxation (12 atoms, 3×3×3 k-mesh, 5 steps): 82 s on 4 vCPUs (AMD EPYC).", "r²SCAN+rVV10 single point with band energies (12 atoms, 3×3×3 k-mesh, bands at 40 k-points): 9 s on 16 vCPUs (AMD EPYC).", "r²SCAN+rVV10 single point with band energies, 2 runs (12 atoms, 3×3×3 k-mesh): 16 s (bands at 11 k-points) and 24 s (bands at 5 k-points) on 4 vCPUs (AMD EPYC).", "r²SCAN+rVV10+SOC single point with band energies (12 atoms, 16 k-points, bands at 7 k-points): 28 s on 16 vCPUs (AMD EPYC).", "Together these used 24 vCPU-minutes."]}}